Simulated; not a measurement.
{"formula": "Sr4AlTaO8", "space_group": "Cmmm", "property": "electric field gradients and quadrupole couplings", "method": {"name": "r²SCAN", "program": "dft", "known_error": "In our tests on 74 crystals, 83 quadrupole couplings of various elements lay typically 10% from the measured ones, and within 25% four times in five, though small ones can be far off."}, "notes": ["The gradients are for atoms at rest. Vzz is the tensor's principal value of largest size. A coupling is the size of eQVzz/h, for the isotope's tabulated quadrupole moment Q (Stone, IAEA, INDC(NDS)-0833, 2021). A site's number counts its element's sites in the structure's order.", "Spin–orbit coupling is left out, which can move the gradients at and beside Ta. In our tests it moved some heavy elements' by next to nothing, and Bi's in Bi₂Se₃ by over half.", "The remaining notes are on the crystal's structure and ground state.", "In a wide-gap oxide of Ti, V, Nb, Ta, Mo or W, the gap in r²SCAN is typically 0 to 15% below the measured edge of absorption, by our tests."], "caution": "Some of these results are doubtful; see the notes after them.", "values": {"sites": {"Sr1": {"Vzz_1e21_V_per_m2": -4.27, "asymmetry": 0.93, "isotope": "87Sr", "quadrupole_coupling_size_MHz": 31.5, "highest_NQR_line_MHz": 4.86}, "Sr2": {"Vzz_1e21_V_per_m2": 3.83, "asymmetry": 0.67, "isotope": "87Sr", "quadrupole_coupling_size_MHz": 28.2, "highest_NQR_line_MHz": 4.53}, "Al": {"Vzz_1e21_V_per_m2": -0.74, "asymmetry": 0.01, "Vzz_axis": "along b (towards a neighbouring O)", "isotope": "27Al", "quadrupole_coupling_size_MHz": 2.64, "highest_NQR_line_MHz": 0.791}, "Ta": {"Vzz_1e21_V_per_m2": 9.96, "asymmetry": 0.12, "isotope": "181Ta", "quadrupole_coupling_size_MHz": 763, "highest_NQR_line_MHz": 163}, "O1": {"Vzz_1e21_V_per_m2": 0.79, "asymmetry": 0.39, "isotope": "17O", "quadrupole_coupling_size_MHz": 0.489, "highest_NQR_line_MHz": 0.143}, "O2": {"Vzz_1e21_V_per_m2": -0.37, "asymmetry": 0.73, "isotope": "17O", "quadrupole_coupling_size_MHz": 0.228, "highest_NQR_line_MHz": 0.063}, "O3": {"Vzz_1e21_V_per_m2": 1.53, "asymmetry": 0.12, "isotope": "17O", "quadrupole_coupling_size_MHz": 0.948, "highest_NQR_line_MHz": 0.284}}}, "structure": {"cell": {"a": 5.476, "b": 12.657, "c": 5.464}, "sites": [["Sr", "4i", 0, 0.3502, 0], ["Sr", "4j", 0, 0.1448, 0.5], ["Al", "2a", 0, 0, 0], ["Ta", "2c", 0.5, 0, 0.5], ["O", "4i", 0, 0.1555, 0], ["O", "4j", 0, 0.3405, 0.5], ["O", "8o", 0.2461, 0, 0.2469]], "relaxed_in": "r²SCAN", "starting_structure": "a guess, made by putting other elements into another crystal's structure, and relaxing or resizing it with learned potentials"}, "ground_state": {"method": "r²SCAN", "program": "dft", "energy_above_hull_meV_per_atom": 0, "magnetic_order": "none"}, "notes_on_the_results": {"notes": ["By Löwdin's projections, Al's p orbital along the axis of Vzz holds 0.45 electrons, and the two across it 0.44 each on average. These counts move charge from anions to cations, so they compare only between sites with like neighbours, and to about 0.03 electron. In our tests an imbalance of under 0.2 electron followed the gradient poorly.", "Where the asymmetry is near 1, Vzz's sign and axis say little."]}, "run_times": {"this_property": ["r²SCAN single point with electric field gradients (14 atoms, 200 k-points): 14 s on 4 vCPUs (AMD EPYC).", "r²SCAN single point (14 atoms, 200 k-points): 17 s on 4 vCPUs (AMD EPYC).", "Together these used 2.1 vCPU-minutes."]}}